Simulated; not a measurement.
{"material": "amorphous Si₆₈Al₃₂ oxide", "family": "silicate glasses and oxynitrides", "design": {"base": "Si", "second": "Al", "second_percent": 32, "third": null, "third_percent": 0, "fourth": null, "fourth_percent": 0, "nitrogen": 0}, "nominal_atomic_percent": {"Al": 11.27, "O": 64.79, "Si": 23.94}, "method": "One cell of this glass, which learned potentials quenched from the melt and DFT then relaxed. One cell's values scatter about the glass's. Springs kept the hot anions from pairing. So fast a quench leaves more disorder than a real glass has, and the composition may really crystallise or unmix. VASP then calculated the cells in r²SCAN+rVV10 at one k-point, without spin. A cell counts as relaxed if no force is over 0.15 eV/Å. A learned potential proposes how the ions follow a strain or a field, and directions in which it slides are pinned. That can leave one cell's modulus a fifth too high. The moduli are Voigt's averages, an upper bound. Neighbours are counted within 1.32 times the cation's usual distance to its three nearest anions, and their means are over the cations. The mean bond length averages each kind of bond's median. The formation energy is from the elements' crystals and molecules, whose runs had their own cutoff and k-meshes, with no correction. The electrons' responses are plain r²SCAN's. The spectrum is of independent electrons on a finer mesh, with the empty bands raised by HSE06's shift. Tauc's line is fitted where α is 30,000 to 200,000 per cm, and no gap is given where it ends well below the cells' lowest transitions. The index is at 633 nm, from ε∞ in a finite field, with that spectrum's dispersion.", "check_against_measurements": {"summary": "Against measurements on dense films and bulk glasses of oxides and oxynitrides, this method's mean error, and its root-mean-square error in a change, were: density 1% low and 5% (45 cases); Young's modulus 18% low and 21% (29 cases); index 1% high and 3% (34 cases); dielectric constant κ 3% low and 37% (76 cases); Tauc gap 13% low and 23% (31 cases, and 1 with no value). Over amorphous materials of all sorts, they were 1% high and 2% for 50 bond lengths, and 1% high and 13% for 53 coordination numbers. No formation energy or thermal conductivity was compared.", "properties": {"density": {"bar": "met", "least_change_taken_as_resolved": "12%"}, "Young's modulus": {"bar": "missed, with an error in a change of 21% (23% among films), against a bar of 11% and 64% for predicting no change", "least_change_taken_as_resolved": "26%"}, "refractive index": {"bar": "missed, with an error in a change of 4.1% among films, against a bar of 3.5% and 19% for predicting no change", "least_change_taken_as_resolved": "7%"}, "dielectric constant κ": {"bar": "missed, with an error in a change of 37% (45% among films), against a bar of 15% and 90% for predicting no change", "least_change_taken_as_resolved": "57%"}, "Tauc gap": {"bar": "missed, with an error in a change of 23%, against a bar of 9% and 39% for predicting no change", "least_change_taken_as_resolved": "26%"}, "mean bond length": {"bar": "missed, with an error in a change of 2.7% among films, against a bar of 2% and 22% for predicting no change", "least_change_taken_as_resolved": "4%"}, "mean coordination number": {"bar": "missed, with an error in a change of 13% (15% among films), against a bar of 10% and 69% for predicting no change", "least_change_taken_as_resolved": "17%"}}}, "atoms_in_the_cell": {"Al": 12, "O": 66, "Si": 24}, "density_g_per_cm3": 2.243, "youngs_modulus_gpa": 73.442, "mean_coordination": 4.0, "mean_bond_length_angstrom": 1.665, "formation_energy_ev_per_atom": -3.007, "bulk_modulus_gpa": 42.563, "shear_modulus_gpa": 30.287, "failures": [], "structure_from_the_learned_potential": {"cubic_cell_side_angstrom": 11.531, "positions_angstrom": {"Al": [[2.454, 1.341, 11.174], [2.986, 2.26, 2.831], [8.895, 7.986, 9.381], [10.848, 7.146, 7.3], [0.908, 0.151, 4.586], [7.34, 10.598, 8.656], [4.231, 7.411, 3.835], [5.48, 3.416, 11.078], [7.83, 3.021, 9.903], [10.216, 3.979, 7.637], [4.277, 10.661, 0.301], [8.842, 4.933, 5.687]], "O": [[3.067, 7.773, 5.079], [6.99, 10.085, 3.225], [3.716, 6.009, 3.018], [1.398, 5.033, 10.686], [1.863, 2.611, 9.941], [0.38, 7.644, 6.048], [8.926, 2.956, 11.195], [3.129, 4.781, 8.729], [5.169, 9.417, 11.06], [6.779, 4.502, 10.43], [3.99, 0.976, 6.108], [0.002, 10.38, 0.935], [8.487, 0.319, 9.149], [2.438, 0.914, 3.888], [2.354, 3.753, 3.361], [4.788, 8.728, 2.829], [8.539, 6.329, 9.79], [1.811, 1.546, 7.575], [1.295, 6.059, 4.155], [9.487, 9.557, 2.396], [5.175, 11.312, 1.787], [3.34, 3.478, 6.52], [6.556, 7.086, 11.285], [4.649, 10.818, 4.364], [4.708, 2.015, 3.185], [1.519, 5.602, 1.649], [11.05, 1.238, 8.953], [2.692, 10.254, 0.753], [9.08, 3.146, 2.247], [5.833, 2.446, 0.876], [7.485, 9.382, 0.715], [5.784, 11.284, 8.846], [11.407, 6.909, 0.03], [11.447, 10.813, 3.528], [4.168, 0.638, 10.74], [7.576, 9.977, 7.066], [7.249, 1.192, 2.548], [10.044, 8.78, 10.346], [9.768, 0.588, 1.921], [6.087, 6.729, 4.686], [10.867, 4.417, 0.732], [8.368, 5.289, 0.759], [0.0, 1.492, 5.234], [9.255, 8.085, 7.606], [2.579, 1.886, 1.21], [4.194, 1.935, 8.483], [9.51, 0.953, 6.807], [7.661, 7.639, 2.63], [1.14, 8.999, 10.528], [7.411, 9.039, 9.66], [1.381, 0.134, 10.597], [4.72, 5.703, 6.815], [9.015, 1.529, 4.295], [7.236, 4.947, 6.377], [8.609, 5.738, 4.2], [11.459, 7.17, 8.91], [9.745, 3.386, 5.959], [8.266, 8.166, 5.141], [3.861, 3.881, 10.996], [2.105, 5.857, 6.62], [6.236, 2.192, 9.875], [6.721, 7.44, 7.117], [8.986, 2.879, 8.522], [9.948, 5.587, 6.994], [0.228, 3.599, 8.21], [2.078, 10.739, 5.527]], "Si": [[7.59, 5.868, 10.992], [7.916, 8.483, 6.683], [11.442, 7.969, 10.323], [1.711, 6.947, 5.447], [8.795, 1.61, 2.699], [2.583, 4.175, 10.096], [3.313, 1.988, 7.127], [5.734, 1.476, 2.124], [1.284, 10.312, 11.479], [5.118, 1.04, 9.43], [6.163, 6.135, 6.312], [9.333, 3.952, 0.864], [10.603, 10.726, 2.195], [7.95, 9.2, 2.244], [6.58, 8.713, 11.094], [0.814, 2.174, 8.668], [0.514, 5.497, 0.438], [9.536, 1.226, 8.387], [7.689, 7.038, 4.103], [3.348, 0.018, 4.977], [2.255, 5.31, 3.062], [10.009, 1.79, 5.504], [5.381, 10.182, 3.094], [3.306, 4.972, 7.14]]}}, "structure_relaxed_by_dft": {"cubic_cell_side_angstrom": 11.499, "positions_angstrom": {"Al": [[2.447, 1.344, 11.152], [2.964, 2.251, 2.848], [8.874, 7.966, 9.339], [10.826, 7.138, 7.264], [0.904, 0.142, 4.59], [7.313, 10.573, 8.619], [4.27, 7.359, 3.827], [5.46, 3.426, 11.064], [7.809, 3.014, 9.887], [10.193, 3.98, 7.611], [4.262, 10.643, 0.302], [8.824, 4.912, 5.65]], "O": [[3.099, 7.745, 5.061], [6.974, 10.054, 3.217], [3.741, 5.951, 3.026], [1.365, 5.026, 10.637], [1.862, 2.607, 9.924], [0.398, 7.66, 6.026], [8.904, 2.949, 11.179], [3.103, 4.766, 8.692], [5.15, 9.403, 11.025], [6.766, 4.495, 10.414], [3.979, 0.947, 6.103], [11.496, 10.347, 0.921], [8.45, 0.32, 9.143], [2.427, 0.898, 3.892], [2.313, 3.737, 3.375], [4.782, 8.683, 2.8], [8.531, 6.312, 9.763], [1.809, 1.517, 7.57], [1.296, 6.082, 4.114], [9.465, 9.516, 2.391], [5.155, 11.284, 1.786], [3.316, 3.455, 6.486], [6.543, 7.078, 11.258], [4.632, 10.766, 4.351], [4.682, 2.009, 3.204], [1.554, 5.588, 1.623], [11.018, 1.235, 8.962], [2.681, 10.234, 0.766], [9.052, 3.138, 2.266], [5.797, 2.447, 0.887], [7.47, 9.383, 0.696], [5.761, 11.257, 8.818], [11.362, 6.9, 0.042], [11.41, 10.801, 3.514], [4.152, 0.649, 10.721], [7.563, 9.967, 7.025], [7.219, 1.19, 2.558], [10.014, 8.77, 10.309], [9.726, 0.58, 1.894], [6.054, 6.713, 4.654], [10.85, 4.402, 0.762], [8.353, 5.286, 0.775], [0.017, 1.482, 5.255], [9.228, 8.06, 7.567], [2.572, 1.871, 1.226], [4.187, 1.952, 8.466], [9.482, 0.945, 6.808], [7.627, 7.612, 2.593], [1.15, 8.967, 10.496], [7.391, 9.016, 9.615], [1.382, 0.137, 10.561], [4.7, 5.68, 6.787], [9.007, 1.485, 4.288], [7.228, 4.949, 6.357], [8.582, 5.701, 4.154], [11.421, 7.151, 8.88], [9.711, 3.368, 5.946], [8.234, 8.131, 5.104], [3.843, 3.899, 10.974], [2.082, 5.832, 6.576], [6.219, 2.193, 9.869], [6.685, 7.44, 7.083], [8.967, 2.883, 8.509], [9.94, 5.581, 6.941], [0.237, 3.581, 8.173], [2.062, 10.676, 5.518]], "Si": [[7.58, 5.859, 10.969], [7.892, 8.468, 6.645], [11.408, 7.95, 10.294], [1.721, 6.951, 5.419], [8.767, 1.597, 2.698], [2.565, 4.178, 10.067], [3.304, 1.973, 7.11], [5.706, 1.476, 2.134], [1.282, 10.282, 11.443], [5.105, 1.046, 9.411], [6.138, 6.123, 6.289], [9.312, 3.944, 0.883], [10.568, 10.695, 2.18], [7.928, 9.173, 2.225], [6.564, 8.702, 11.049], [0.815, 2.16, 8.655], [0.511, 5.489, 0.441], [9.506, 1.225, 8.385], [7.662, 7.002, 4.062], [3.334, 11.488, 4.976], [2.258, 5.294, 3.05], [9.986, 1.774, 5.502], [5.365, 10.14, 3.08], [3.284, 4.951, 7.103]]}}, "run_times": ["melt and quench on the learned potential PET-MAD-S 1.6 (with VASP's single points, to correct its pressure), 5 runs (97 to 102 atoms): 2,657 to 4,687 s each on 4 vCPUs (AMD EPYC, Intel Xeon).", "r²SCAN+rVV10 relaxation in VASP, 6 runs (97 to 102 atoms): 193 to 1,161 s each on 16 vCPUs (AMD EPYC, Intel Xeon).", "r²SCAN response to a field in VASP, 4 runs (97 to 102 atoms): 692 to 1,534 s each on 16 vCPUs (AMD EPYC, Intel Xeon).", "r²SCAN+rVV10 force constants in VASP, 4 runs (97 to 102 atoms): 444 to 617 s each on 16 vCPUs (AMD EPYC).", "r²SCAN+rVV10 elastic constants in VASP, 6 runs (97 to 102 atoms): 591 to 1,236 s each on 16 vCPUs (AMD EPYC, Intel Xeon).", "HSE06 levels in VASP, 4 runs (97 to 102 atoms): 117 to 164 s each on 16 vCPUs (AMD EPYC).", "r²SCAN optical spectrum in VASP, 4 runs (97 to 102 atoms): 377 to 730 s each on 16 vCPUs (AMD EPYC).", "r²SCAN response to a field in VASP (again, by damped steps, as the Born charges had missed their sum rule), 2 runs (97 to 102 atoms): 1,189 to 1,286 s each on 16 vCPUs (AMD EPYC, Intel Xeon).", "melt and quench on the learned potential PET-MAD-S 1.6 (102 atoms): 4,333 s on 4 vCPUs (AMD EPYC)."]}